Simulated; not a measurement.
{"formula": "C16H16N2O2S", "space_group": "P-1", "property": "relaxed structure and formation energy", "method": {"name": "r²SCAN+rVV10", "program": "dft", "known_error": "On molecular and organic crystals with hydrogen in our tests, none with a Hubbard U, it put 14 formation energies 0.1 eV per atom below their measured enthalpies, and made volumes 5% too small, on average. Its competing phases and elements may have used any of our builds. Put on one zero, their energies agreed within 0.13 meV per atom in nine of ten, but about one magnetic run in fifty ended in another state."}, "notes": ["The hull is built from a list of measured and predicted phases of these elements, in the same method. Most of those were relaxed by a learned potential and then loosely by DFT, which in a few left the potential's cell as it was.", "The formation energy leaves out zero-point energy, which matters with so much hydrogen, and in our tests those of compounds rich in N–H bonds lay 0.06 to 0.19 eV per atom below their measured enthalpies.", "The cohesive energy is relative to free atoms, and not to free molecules.", "An organic compound can lie far above the hull and still keep, since its bonds change only over high barriers.", "The groups are judged by their atoms' distances, and leave out bonds to metals.", "A label such as C1 counts that element's sites, in the structure's order.", "The formation energy is relative to graphite, H₂ molecules, O₂ molecules, N₂ molecules and orthorhombic S₈.", "Our list of phases has no other structure of this formula, so none was compared.", "In a crystal of molecules, the gap in r²SCAN+rVV10 was typically 35 to 45% narrower than by G₀W₀ in our tests."], "structure": {"cell": {"a": 7.055, "b": 7.722, "c": 14.322, "alpha": 94.68, "beta": 101.23, "gamma": 113.27}, "sites": [["C", "2i", 0.1634, 0.0741, 0.2938], ["C", "2i", 0.1901, 0.1862, 0.1145], ["C", "2i", 0.197, 0.3091, 0.1936], ["C", "2i", 0.2058, 0.25, 0.0276], ["C", "2i", 0.2155, 0.4937, 0.1837], ["C", "2i", 0.2295, 0.555, 0.0966], ["C", "2i", 0.2276, 0.435, 0.0172], ["C", "2i", 0.2389, 0.4889, 0.9217], ["C", "2i", 0.2469, 0.8416, 0.6248], ["C", "2i", 0.2506, 0.8647, 0.5301], ["C", "2i", 0.2639, 0.6816, 0.6575], ["C", "2i", 0.2691, 0.7292, 0.4671], ["C", "2i", 0.2803, 0.5677, 0.499], ["C", "2i", 0.2779, 0.5405, 0.5938], ["C", "2i", 0.2881, 0.3639, 0.6261], ["C", "2i", 0.3148, 0.7675, 0.8355], ["H", "2i", 0.0171, 0.9659, 0.245], ["H", "2i", 0.1551, 0.0672, 0.3686], ["H", "2i", 0.1383, 0.2707, 0.6415], ["H", "2i", 0.1757, 0.0431, 0.1206], ["H", "2i", 0.2047, 0.1566, 0.9666], ["H", "2i", 0.2141, 0.5852, 0.2447], ["H", "2i", 0.2287, 0.5092, 0.7634], ["H", "2i", 0.2361, 0.6961, 0.0908], ["H", "2i", 0.2336, 0.9475, 0.6738], ["H", "2i", 0.2404, 0.9908, 0.5061], ["H", "2i", 0.2751, 0.7496, 0.3934], ["H", "2i", 0.2906, 0.4596, 0.4494], ["H", "2i", 0.3016, 0.0521, 0.2821], ["H", "2i", 0.3186, 0.2827, 0.5696], ["H", "2i", 0.359, 0.7776, 0.9794], ["H", "2i", 0.4136, 0.3966, 0.6919], ["O", "2i", 0.186, 0.2626, 0.2814], ["O", "2i", 0.1929, 0.3679, 0.8491], ["N", "2i", 0.2626, 0.6473, 0.7523], ["N", "2i", 0.3016, 0.6809, 0.9168], ["S", "2i", 0.396, 0.0054, 0.8516]], "relaxed_in": "r²SCAN+rVV10", "before_relaxation": {"source": "a measured one from the Crystallography Open Database", "space_group": "P-1", "cell": {"a": 7.492, "b": 7.787, "c": 14.406, "alpha": 94.49, "beta": 102.64, "gamma": 113.06}, "sites": [["C", "2i", 0.1679, 0.0833, 0.2928], ["C", "2i", 0.1976, 0.1951, 0.1139], ["C", "2i", 0.1994, 0.3142, 0.191], ["C", "2i", 0.2118, 0.2583, 0.0278], ["C", "2i", 0.2142, 0.4944, 0.1805], ["C", "2i", 0.228, 0.5559, 0.0947], ["C", "2i", 0.2289, 0.4388, 0.0167], ["C", "2i", 0.2377, 0.4916, 0.921], ["C", "2i", 0.252, 0.8405, 0.625], ["C", "2i", 0.2546, 0.8634, 0.5312], ["C", "2i", 0.2656, 0.6825, 0.6571], ["C", "2i", 0.2663, 0.7282, 0.469], ["C", "2i", 0.2752, 0.5703, 0.5004], ["C", "2i", 0.2758, 0.5425, 0.5944], ["C", "2i", 0.2865, 0.3668, 0.6259], ["C", "2i", 0.3164, 0.7678, 0.8352], ["H", "2i", 0.0486, 0.9898, 0.247], ["H", "2i", 0.1579, 0.0684, 0.3573], ["H", "2i", 0.1608, 0.2884, 0.6375], ["H", "2i", 0.1868, 0.0737, 0.1201], ["H", "2i", 0.2099, 0.1779, 0.976], ["H", "2i", 0.2147, 0.5743, 0.2322], ["H", "2i", 0.2214, 0.5304, 0.7572], ["H", "2i", 0.2369, 0.6767, 0.0884], ["H", "2i", 0.2411, 0.9313, 0.6664], ["H", "2i", 0.2483, 0.9712, 0.5101], ["H", "2i", 0.2683, 0.7441, 0.4058], ["H", "2i", 0.2811, 0.4784, 0.4575], ["H", "2i", 0.2838, 0.067, 0.2837], ["H", "2i", 0.3121, 0.2978, 0.576], ["H", "2i", 0.3386, 0.757, 0.9702], ["H", "2i", 0.3934, 0.4017, 0.6842], ["O", "2i", 0.1875, 0.2681, 0.2789], ["O", "2i", 0.1883, 0.3706, 0.8489], ["N", "2i", 0.2637, 0.6482, 0.7521], ["N", "2i", 0.3021, 0.6814, 0.916], ["S", "2i", 0.3981, 0.0023, 0.8518]]}}, "values": {"formation_energy_eV_per_atom": -0.139, "energy_above_hull_meV_per_atom": 181, "cohesive_energy_eV_per_atom": 4.98, "band_gap_eV": 2.47, "gap_is_direct": false, "least_direct_gap_eV": 2.51, "density_g_per_cm3": 1.44, "volume_Å3_per_atom": 9.35, "magnetic_order": "none", "covalent_groups_of_non_metals_per_formula_unit": {"C16H16N2O2S": 1}, "dimensions_of_bonding": 0, "is_polar": false, "nearest_neighbours_Å": {"H–N": 1.02, "C–H": 1.08, "C–O": 1.24, "C–N": 1.34, "C–C": 1.38, "C–S": 1.67}, "neighbours": {"C1": "3 H at 1.09 Å and 1 O at 1.43 Å", "C2, C4, C5, C6, C9, C10, C12 and C13": "1 H at 1.08 Å and 2 C at 1.38 to 1.40 Å (C–C–C 119 to 121°)", "C3": "1 O at 1.34 Å and 2 C at 1.40 Å", "C7 and C14": "3 C at 1.39 to 1.50 Å", "C8": "1 O at 1.24 Å, 1 N at 1.38 Å and 1 C at 1.47 Å", "C11": "2 C at 1.40 and 1.41 Å and 1 N at 1.41 Å", "C15": "3 H (2 at 1.09 and 1 at 1.10 Å) and 1 C at 1.50 Å", "C16": "2 N at 1.34 and 1.39 Å (115° apart) and 1 S at 1.67 Å", "H1, H2, H3, H4, H5, H6, H8, H9, H10, H11, H12, H13, H14 and H16": "1 C at 1.08 to 1.10 Å", "H7": "1 N at 1.03 Å, facing 1 O at 1.70 Å (N–H···O 143°)", "H15": "1 N at 1.02 Å, facing 1 S at 2.66 Å (N–H···S 162°)", "O1": "2 C at 1.34 and 1.43 Å (118° apart)", "O2": "1 C at 1.24 Å", "N1 and N2": "1 H at 1.02 to 1.03 Å and 2 C at 1.34 to 1.41 Å (C–N–C 128 to 131°)", "S": "1 C at 1.67 Å"}, "lowest_mixture_of_other_formulas": [{"formula": "C", "share_of_atoms": 0.405}, {"formula": "(NH4)2S", "space_group": "Fm-3m", "share_of_atoms": 0.297, "formation_energy_eV_per_atom": -0.377, "structure_is_from": "OQMD"}, {"formula": "H2O", "space_group": "R-3", "share_of_atoms": 0.162, "formation_energy_eV_per_atom": -1.067, "structure_is_from": "the Materials Project"}, {"formula": "CH4", "space_group": "I-43m", "share_of_atoms": 0.135, "formation_energy_eV_per_atom": -0.258, "structure_is_from": "the Materials Project"}], "energy_above_that_mixture_meV_per_atom": 181}, "measured": ["Measured at an unlisted temperature: a = 7.492 Å, b = 7.787 Å, c = 14.406 Å, α = 94.49°, β = 102.64° and γ = 113.06° (Acta Crystallographica E, 2004; COD 2204399). The relaxed volume is 6.7% smaller. In the measured cell, the relaxed fractional coordinates put every atom but H within 0.08 Å of its measured place, and every H within 0.23 Å. A measured place of H is often rough, above all where it was found with X-rays, which hardly see H and put it too near the atom that it is bonded to."], "notes_on_the_results": {"notes": ["DFT reaches this structure both by itself and after a learned potential has taken the relaxation's first steps. No distortion of lower symmetry was looked for, except any that an order of spins or orbitals brings, so the crystal may be unstable against one.", "Its volume ends 7% smaller than in the measured structure from which it began. The calculation leaves out thermal and zero-point expansion.", "The strongest bonds, judged by their lengths, form separate C₁₆H₁₆O₂N₂S groups, and the shortest contact between those is H–H at 2.14 Å. Between atoms other than H it is C–C at 3.14 Å.", "No moments survive from a start with parallel spins.", "The band gap is indirect, from the zone-boundary point k = (0, 0.5, 0) to the zone-boundary point k = (0.5, −0.5, 0). The least direct gap lies at the zone-boundary point k = (−0.5, 0.5, 0.5). Here k is in the reciprocal axes of the conventional cell."]}, "run_times": {"relaxation_and_ground_state": ["The learned potential PET-MAD, first guess at the structure, which DFT may not use (74 atoms): 44 s on 4 vCPUs (Intel Xeon).", "r²SCAN+rVV10 single point, 2 runs (74 atoms, 18 k-points, spin-polarised): 16 to 27 s each on 16 vCPUs (Intel Xeon).", "r²SCAN+rVV10 relaxation, 5 runs (74 atoms): from 23 s (18 k-points, 2 steps) to 72 s (18 k-points, 18 steps) on 16 vCPUs (Intel Xeon), summing to 3.8 min.", "r²SCAN+rVV10 single point with band energies, 3 runs (74 atoms, 18 k-points): from 33 s (bands at 51 k-points) to 62 s (bands at 95 k-points) on 16 vCPUs (Intel Xeon), summing to 2.2 min.", "Together these used 1.8 vCPU-hours."]}}